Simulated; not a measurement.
{"formula": "Y3MgAl", "space_group": "Cmcm", "property": "orbital make-up of the electronic states", "method": {"name": "r²SCAN, with Löwdin's projections of the states", "program": "our DFT code", "known_error": "In our tests on 61 crystals, our DFT code and VASP agreed within 0.05 eV on a centre and 1 point on a share nine times in ten, but another choice of orbitals often changes a share by 10 to 60% of itself, and typically moves a centre by 0.1 eV, or by 0.3 for an early metal's d and 0.7 for a metal's p."}, "notes": ["Our DFT code projects the states on free atoms' orbitals, made orthogonal by Löwdin's method, and our own script averages over energy, so counts and shares are approximate.", "A shell's centre is the mean energy of the middle 80% of its filled states, over all its element's atoms, and its marks are the means around their 10% and 90% points. Its count includes its share of the bonds, so a formally empty shell has one too.", "Energies are from the Fermi level, and states are counted down to −17 eV. A shell may have gaps between its marks, so its centre is a mean and needn't be a level. Weight in a distant band can pull a mark far out, and the centre too.", "Densities of states are of both spins, and are converged to about 5%, except beside narrow peaks and in dips. Those at the Fermi level are averaged over about 0.1 eV, so beside a steep edge they take in its tail.", "The rest of the states lies in shells that aren't named, such as most elements' outer s, or in no orbital, as between the atoms. Most metals' empty p shells aren't projected on, so their neighbours' counts and shares take in part of that weight.", "The d shell of Y is wide enough to take in part of the neighbours' states, so its weight in the filled states and at the Fermi level can be too high.", "The remaining notes are on the crystal's structure and ground state.", "r²SCAN can give a metal moments that are too large, or that the real one lacks, and can choose the wrong order."], "structure": {"cell": {"a": 5.183, "b": 19.954, "c": 5.215}, "sites": [["Y", "4c", 0, 0.0628, 0.25], ["Y", "4c", 0, 0.25, 0.25], ["Y", "4c", 0, 0.4372, 0.25], ["Mg", "4c", 0, 0.8429, 0.25], ["Al", "4c", 0, 0.6591, 0.25]], "relaxed_in": "r²SCAN", "starting_structure": "a calculated one from the Alexandria database"}, "values": {"filled_shells": {"Y 4d": {"electrons_per_atom": 2.2, "centre_eV": -1.26, "lower_mark_eV": -3.4, "upper_mark_eV": -0.2}, "Al 3p": {"electrons_per_atom": 2.7, "centre_eV": -1.7, "lower_mark_eV": -3.5, "upper_mark_eV": -0.5}}, "states_at_the_fermi_level_per_eV_per_atom": 0.58, "mean_states_per_eV_per_atom_in_ranges_from_the_fermi_level": {"−1.5 to 0 eV": 0.87, "−0.3 to 0 eV": 0.82, "0 to 0.3 eV": 0.44, "0 to 1.5 eV": 0.76}, "shares_at_the_fermi_level_percent": {"Y 4d": 81, "Al 3p": 6, "the rest": 13}, "states_at_the_fermi_level_per_eV_per_atom_of_its_element": {"Y 4d": 0.79, "Al 3p": 0.18}}, "ground_state": {"method": "r²SCAN", "program": "our DFT code", "energy_above_hull_meV_per_atom": 13, "magnetic_order": "antiferromagnetic"}, "notes_on_the_results": {"notes": ["Within 1.5 eV of the Fermi level the density of states, per eV and atom and averaged over about 0.1 eV, is highest (1.35) at the upper end of that range. Within 1.5 eV of the Fermi level it is lowest (0.40) at +0.15 eV."]}, "run_times": {"this_property": ["Our DFT code, r²SCAN single point with density of states (20 atoms, 112 k-points, 637-point k-mesh for the density of states, spin-polarised): 2.5 min on 16 vCPUs (AMD EPYC)."]}}